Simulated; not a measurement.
{"formula": "ZnBr2", "space_group": "I4_1/acd", "property": "point defect", "of": {"defect": "Br vacancy", "site": ["Br", "32g", 0.0082, -0.0015, 0.8755]}, "method": {"name": "HSE06 supercell at one k-point, with the atoms held where r²SCAN+rVV10 left them after a search in PBEsol, and corrected for its size", "program": "VASP 6.6.1, with our DFT code for the band gap and the permittivities, and pydefect 0.10.1 for the correction", "known_error": "Seven anion vacancies' levels were 0.5 eV from measured ones on average."}, "notes": ["Charges from +1 to −1 were calculated, in a supercell of 48 atoms whose images lie 11.2 Å apart. There, at one mean-value k-point, away from Γ, VASP relaxed nine defect structures with PBEsol, and then, with r²SCAN+rVV10, the best at each charge that the defect held. A relaxation stops, often at its first step in the second functional, once it is predicted to gain under 4 meV more in the first or 8 meV in the second, and that gain is counted. One that runs out of steps may have up to 50 meV left. The size correction (after Kumagai and Oba) uses a static permittivity of 4.9 to 5.4 by axis. Of three sites it is on the one that is lowest at a charge of +1, by 0.02 and 0.09 eV in PBEsol. Its other charges were started only there, and on another site its levels may differ.", "The remaining notes are on the crystal's structure and ground state.", "The gap of a halide in r²SCAN+rVV10 is typically 25 to 35% too narrow, by our tests."], "caution": "Some of these results are doubtful; see the notes after them.", "structure": {"origin_choice": 2, "cell": {"a": 11.204, "c": 21.837}, "sites": [["Zn", "32g", 0.1159, 0.1244, 0.3128], ["Br", "16d", 0, 0.25, 0.0042], ["Br", "16e", 0.2429, 0, 0.25], ["Br", "32g", 0.0082, -0.0015, 0.8755]], "relaxed_in": "r²SCAN+rVV10", "starting_structure": "a measured one from the Crystallography Open Database"}, "values": {"host_band_gap_eV": 4.51, "stable_charges": [1, -1], "transition_levels": [{"charges": "+1/-1", "above_valence_band_eV": 2.88, "below_conduction_band_eV": 1.63}]}, "ground_state": {"method": "r²SCAN+rVV10", "program": "our DFT code", "energy_above_hull_meV_per_atom": 0, "magnetic_order": "none"}, "notes_on_the_results": {"notes": ["VASP then ran HSE06 on three of the defect's structures and on the perfect cell, with the atoms held. Those are the states that were stable in r²SCAN or might become so, and the hybrid hasn't tested any other charge. The valence-band top is the perfect cell's highest level, moved by r²SCAN's step from its k-point to the true top, and the gap of 4.5 eV is HSE06's by our DFT code.", "As the Fermi level rises through the gap, the defect's charge goes from +1 to −1. (+1/−1) lies 2.88 eV above the valence-band top and 1.63 eV below the conduction-band bottom. It takes more than one electron at once (negative U), and there the charge 0 lies 0.29 eV higher.", "Counting from the valence-band top, the study from r²SCAN+rVV10's energies, in the same gap, has (+1/−1) at 2.74 eV.", "At a charge of +1, its 2 nearest Zn (at first 2.41 Å away) move about 0.85 Å outwards. At a charge of −1, its 2 nearest Zn (at first 2.41 Å away) move about 0.65 Å inwards.", "HSE06 often makes so wide a gap too narrow, by a few tenths of an eV or, in the widest, by over 2 eV, so levels may lie further from one edge or both than is given, and one just inside the true gap may be missed.", "Another form of this crystal is 1 meV per atom lower, so this one may be unstable to a distortion that this supercell can't hold."]}, "run_times": {"this_property": ["Our DFT code, r²SCAN single point (48 atoms, 2×2×2 k-mesh): 24 s on 4 vCPUs (AMD EPYC).", "Our DFT code, r²SCAN single point (48 atoms, 32 k-points): 14 s on 16 vCPUs (AMD EPYC).", "Our DFT code, r²SCAN single point with band energies, 3 runs (48 atoms): from 7 s (2×2×2 k-mesh, bands at 3 k-points) to 24 s (2×2×2 k-mesh, bands at 20 k-points) on 16 vCPUs (AMD EPYC), summing to 40 s.", "Our DFT code, HSE06 single point (48 atoms, 9 k-points): 2.9 min on 32 vCPUs (Intel Xeon).", "Our DFT code, r²SCAN DFPT Γ-point phonons, permittivity and Born charges with their ground state (48 atoms, 2×2×2 k-mesh, further k-points of its own for the field's response): 82 s on 16 vCPUs (AMD EPYC).", "pydefect, finite-size charge corrections, 10 runs: 1 to 3 s each on 4 vCPUs (AMD EPYC), summing to 18 s.", "Its runs, timed or not, include those on the perfect crystal, and the semilocal search for the defect's structures."]}}